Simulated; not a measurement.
{"formula": "SrYCuTeSe2", "space_group": "Cmcm", "property": "lattice thermal conductivity", "of": {"temperature_K": 300}, "method": {"name": "harmonic phonons by finite displacements in r²SCAN+rVV10", "program": "Our DFT code for the forces and phonopy 4.13 for the interpolation, with our own scripts for the force constants and sums", "known_error": "In our tests of r²SCAN, 11 of 136 crystals with a measured structure had an imaginary mode, and in 7 crystals whose lowest mode was at 20i to 73i cm⁻¹, VASP's lay within 9 cm⁻¹ of it."}, "notes": ["Wavevectors q are in the reciprocal axes of the conventional cell. After ≡ comes the shortest equivalent one.", "The values leave out spin–orbit coupling.", "The remaining notes are on the crystal's structure and ground state.", "r²SCAN+rVV10 puts Cu's and Ag's filled d levels too high, so such a compound's gap is typically 0.6 to 1.1 eV too narrow, and can close."], "values": {"conductivity_W_per_m_K": null}, "structure": {"cell": {"a": 4.127, "b": 13.916, "c": 11.101}, "sites": [["Sr", "4c", 0, 0.2251, 0.25], ["Y", "4a", 0, 0, 0], ["Cu", "4c", 0, 0.5261, 0.25], ["Te", "4c", 0, 0.9097, 0.25], ["Se", "8f", 0, 0.3689, 0.5724]], "relaxed_in": "r²SCAN+rVV10", "starting_structure": "a calculated one from the Open Quantum Materials Database"}, "ground_state": {"method": "r²SCAN+rVV10", "program": "our DFT code", "energy_above_hull_meV_per_atom": 31, "magnetic_order": "none"}, "notes_on_the_results": {"notes": ["No conductivity was calculated, since the Boltzmann equation needs every phonon to be real.", "There are imaginary modes at 1 of the 6 wavevectors that were calculated. The lowest calculated mode is 23i cm⁻¹ at the zone-boundary point q = (1, 0, 0) ≡ (0, 1, 0). It has 30% of its kinetic energy on Se, 26% on Sr, 19% on Te and 18% on Y, and moves the atoms mostly along c. Sr moves furthest. So the crystal would probably distort at 0 K, unless zero-point motion prevents it. Heat can make such a structure stable, which harmonic phonons can't show."]}, "run_times": {"this_property": ["Our DFT code, r²SCAN+rVV10 single point (12 atoms, 96 k-points): 24 s on 4 vCPUs (AMD EPYC).", "Our DFT code, r²SCAN+rVV10 single point, 55 runs: from 12 s (12 atoms, 96 k-points) to 56 s (24 atoms, 48 k-points) on 16 vCPUs, summing to 28 min.", "Our DFT code, r²SCAN DFPT permittivity and Born charges with their ground state (12 atoms, 80 k-points, further k-points of its own for the field's response): 59 s on 16 vCPUs (AMD EPYC).", "phonopy, phonon spectrum and thermal properties from given force constants (12 atoms): 3 s on 4 vCPUs (AMD EPYC).", "phonopy, phonon density of states from given force constants (12 atoms): 2 s on 4 vCPUs (AMD EPYC).", "Together these used 7.7 vCPU-hours."]}}